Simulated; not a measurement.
{"formula": "SrMn3(P2O7)2", "space_group": "P2_1/c", "property": "orbital make-up of the electronic states", "method": {"name": "r²SCAN+U (U = 1.7 eV on Mn), with Löwdin's projections of the states", "program": "our DFT code", "known_error": "In our tests on eleven compounds of Cr to Ni, VASP's U, which acts on other orbitals than our DFT code's, gave the d states 1 to 9 points more of the valence edge, in one made the lowest empty state another band's, and moved the d states' centre up by up to 0.4 eV and the anion's p down by up to 0.6 in the five where those were compared, while another choice of orbitals often changes a share by 10 to 60% of itself."}, "notes": ["Our DFT code projects the states on free atoms' orbitals, made orthogonal by Löwdin's method, and our own script averages over energy, so counts and shares are approximate.", "A shell's centre is the mean energy of the middle 80% of its filled states, over all its element's atoms, and its marks are the means around their 10% and 90% points. Its count includes its share of the bonds, so a formally empty shell has one too.", "Energies are from the valence-band top, and states are counted down to −12 eV. A shell may have gaps between its marks, so its centre is a mean and needn't be a level. Weight in a distant band can pull a mark far out, and the centre too.", "The U lowers the filled states of the shell that it acts on and raises the empty ones, so these figures depend on its size.", "The shares of the highest filled and the lowest empty state are means over any states that are degenerate with them. Those within 0.3 eV can differ, since a flatter band nearby can outweigh that state.", "The empty d shell of Sr is projected on for the shares, and not for the counts.", "The d shell of Sr is wide enough to take in part of the neighbours' states, so its weight in the filled states can be too high.", "The remaining notes are on the crystal's structure and ground state.", "In our tests on oxides of divalent Mn or Ni, the gap in r²SCAN with a U was mostly too narrow, by up to 1.8 eV.", "r²SCAN+U can choose the wrong magnetic order, or give one to a crystal that really has none."], "caution": "Some of these results are doubtful; see the notes after them.", "values": {"filled_shells": {"Mn 3d": {"electrons_per_atom": 5.2, "centre_eV": -2.09, "lower_mark_eV": -4.9, "upper_mark_eV": -0.3}, "P 3p": {"electrons_per_atom": 1.1, "centre_eV": -6.52, "lower_mark_eV": -10.1, "upper_mark_eV": -3.5}, "O 2p": {"electrons_per_atom": 5.1, "centre_eV": -4.2, "lower_mark_eV": -7.7, "upper_mark_eV": -1.8}}, "shares_within_0.3_eV_of_the_valence_band_top_percent": {"Mn 3d": 57, "O 2p": 38, "P 3p": 1, "the rest": 4}, "shares_within_0.3_eV_of_the_conduction_band_bottom_percent": {"Mn 3d": 6, "O 2p": 3, "Sr 4d": 2, "P 3p": 1, "the rest": 89}, "shares_of_the_highest_filled_state_percent": {"Mn 3d": 57, "O 2p": 38, "P 3p": 1, "the rest": 4}, "shares_of_the_lowest_empty_state_percent": {"Mn 3d": 4, "Sr 4d": 2, "O 2p": 1, "P 3p": 1, "the rest": 93}, "other_spins_edge_below_the_valence_band_top_eV": 0.2, "other_spins_edge_above_the_conduction_band_bottom_eV": 0.2, "top_and_bottom_have_opposite_spins": true}, "structure": {"cell": {"a": 7.69, "b": 7.819, "c": 9.662, "beta": 111.68}, "sites": [["Sr", "2a", 0, 0, 0], ["Mn", "2b", 0.5, 0, 0], ["Mn", "4e", 0.3078, 0.1201, 0.4668], ["P", "4e", 0.106, 0.061, 0.7044], ["P", "4e", 0.3803, 0.7044, 0.1925], ["O", "4e", 0.0889, 0.5212, 0.8], ["O", "4e", 0.1213, 0.1833, 0.5884], ["O", "4e", 0.1819, 0.6227, 0.1776], ["O", "4e", 0.2298, 0.117, 0.864], ["O", "4e", 0.3309, 0.8735, 0.1113], ["O", "4e", 0.4666, 0.5815, 0.1132], ["O", "4e", 0.4907, 0.7143, 0.359]], "relaxed_in": "r²SCAN+U (U = 1.7 eV on Mn)", "starting_structure": "a measured one from the Crystallography Open Database"}, "ground_state": {"method": "r²SCAN+U", "program": "our DFT code", "energy_above_hull_meV_per_atom": 0, "magnetic_order": "ferrimagnetic", "kind_of_order_is_decided_in_this_method": false}, "notes_on_the_results": {"notes": ["What a shell has below the lowest energy that is counted, as in the 2s bands of N, O and F, is left out, so its count can be short. That limit may run through a band here, so the marks and centres of P 3p may depend on it.", "The rest of the states lies in shells that aren't named, such as most elements' outer s, or in no orbital, as between the atoms. At the conduction-band bottom it is so large that the named shells are a poor description. Most metals' empty p shells aren't projected on, so their neighbours' counts and shares take in part of that weight.", "The remaining notes are on the crystal's structure and ground state.", "The magnetic order is undecided, since the lowest states are too close to rank with confidence.", "The gap depends on the order: in r²SCAN+U and on the same k-points, another state, with opposed spins and no net moment, has a gap that is 0.10 eV wider."]}, "run_times": {"this_property": ["Our DFT code, r²SCAN+U single point with density of states, 2 runs (44 atoms, 48 k-points, 392-point k-mesh for the density of states, spin-polarised): 4.3 to 6.7 min each on 16 vCPUs (AMD EPYC).", "Of these, the runs added for the analysis of the shells (methods run: r²SCAN+U) used 1.8 vCPU-hours.", "Of these, the runs added for the analysis of the band edges (methods run: r²SCAN+U) used 69 vCPU-minutes.", "A calculation may also rest on runs that weren't added for it."]}}